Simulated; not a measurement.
{"formula": "Pd6Pt5Sn", "space_group": "Cmmm", "property": "relaxed structure and formation energy", "method": {"name": "r²SCAN", "program": "dft", "known_error": "On alloys and other crystals with few anions or none in our tests, it missed measured formation enthalpies by 0.05 eV per atom and volumes by 1.5% on average. Its competing phases and elements may have used any of our builds. Put on one zero, their energies agreed within 0.13 meV per atom in nine of ten, but about one magnetic run in fifty ended in another state."}, "notes": ["A learned potential took the relaxation's first steps, and DFT finished it. No distortion of lower symmetry was looked for, except any that an order of spins or orbitals brings, so the crystal may be unstable against one.", "The values with spin–orbit coupling rest on a further run, with no atom moved. All the others leave it out.", "The hull is built from a list of measured and predicted phases of these elements, in the same method. Most of those were relaxed by a learned potential and then loosely by DFT, which in a few left the potential's cell as it was.", "In our tests the cohesive energies of 22 transition metals missed by 0.4 eV per atom on average, and a compound carries its elements' errors in proportion.", "The states at the Fermi level are averaged over about 0.1 eV.", "A label such as Pd1 counts that element's sites, in the structure's order.", "The formation energy is relative to fcc Pd (ferromagnetic in r²SCAN, unlike the real metal; the moments lower that metal by about 10 meV per Pd atom), fcc Pt and grey Sn.", "Our list of phases has no other structure of this formula, so none was compared.", "r²SCAN puts grey tin, the reference for Sn, about 0.1 eV per atom too far below white tin, the metal (against the real difference in Mehl et al., arXiv:2010.07168). So a metal's formation energy can be about 0.1 eV too high for each Sn atom, as our fit to measured intermetallics also finds, with a wide scatter. That changes its energy above the hull only where elemental Sn is a competing phase."], "values": {"formation_energy_eV_per_atom": -0.179, "energy_above_hull_meV_per_atom": 15, "cohesive_energy_eV_per_atom": 4.87, "band_gap_eV": 0.0, "states_at_fermi_level_per_eV_per_atom": 1.04, "unenhanced_sommerfeld_coefficient_mJ_per_K2_per_mol_of_atoms": 2.44, "density_g_per_cm3": 15.6, "volume_Å3_per_atom": 15.37, "magnetic_order": "none", "formation_energy_with_spin_orbit_eV_per_atom": -0.175, "band_gap_with_spin_orbit_eV": 0.0, "states_at_fermi_level_with_spin_orbit_per_eV_per_atom": 1.05, "dimensions_of_bonding": 3, "is_polar": false, "nearest_neighbours_Å": {"Pd–Pt": 2.78, "Pd–Sn": 2.78, "Pt–Pt": 2.78}, "neighbours": {"Pd1": "2 Sn at 2.78 Å, 6 Pt (2 at 2.78 and 4 at 2.79 Å) and 4 Pd at 2.80 Å [cuboctahedron]", "Pd2": "7 Pt (3 at 2.78 and 4 at 2.79 Å), 4 Pd (2 at 2.79 and 2 at 2.80 Å) and 1 Sn at 2.80 Å [cuboctahedron]", "Pt1": "4 Pt at 2.78 Å and 8 Pd at 2.79 Å [cuboctahedron]", "Pt2": "8 Pd (6 at 2.78 and 2 at 2.79 Å) and 4 Pt (2 at 2.78 and 2 at 2.82 Å) [cuboctahedron]", "Pt3": "8 Pd (2 at 2.78 and 6 at 2.79 Å), 2 Pt at 2.79 Å and 2 Sn at 2.80 Å [cuboctahedron]", "Sn": "8 Pd (4 at 2.78 and 4 at 2.80 Å) and 4 Pt at 2.80 Å [cuboctahedron]"}, "shortest_distances_of_other_pairs_Å": {"Sn–Sn": 3.95}, "lowest_mixture_of_other_formulas": [{"formula": "Pd4Pt2Sn", "space_group": "C2/m", "share_of_atoms": 0.583, "formation_energy_eV_per_atom": -0.308, "structure_is_from": "Alexandria"}, {"formula": "PdPt", "space_group": "R-3m", "share_of_atoms": 0.25, "formation_energy_eV_per_atom": -0.04, "structure_is_from": "the Materials Project"}, {"formula": "PdPt3", "space_group": "Cmmm", "share_of_atoms": 0.167, "formation_energy_eV_per_atom": -0.03, "structure_is_from": "Alexandria"}], "energy_above_that_mixture_meV_per_atom": 15}, "structure": {"cell": {"a": 3.955, "b": 11.874, "c": 7.857}, "sites": [["Pd", "4k", 0, 0, 0.2511], ["Pd", "8n", 0, 0.3326, 0.2488], ["Pt", "2b", 0.5, 0, 0], ["Pt", "4i", 0, 0.1651, 0], ["Pt", "4j", 0, 0.1672, 0.5], ["Sn", "2c", 0.5, 0, 0.5]], "relaxed_in": "r²SCAN", "before_relaxation": {"source": "a calculated one from the Alexandria database", "space_group": "Cmmm", "cell": {"a": 3.999, "b": 11.941, "c": 7.936}, "sites": [["Pd", "4k", 0, 0, 0.2509], ["Pd", "8n", 0, 0.3325, 0.2486], ["Pt", "2b", 0.5, 0, 0], ["Pt", "4i", 0, 0.1649, 0], ["Pt", "4j", 0, 0.1675, 0.5], ["Sn", "2c", 0.5, 0, 0.5]]}}, "notes_on_the_results": {"notes": ["The relaxed crystal is itself among the listed phases, one from Alexandria.", "No lower state came from starting with parallel or opposed spins."]}, "run_times": {"relaxation_and_ground_state": ["The learned potential PET-MAD, first guess at the structure, which DFT may not use (12 atoms): 11 s on 4 vCPUs (AMD EPYC).", "r²SCAN single point, 18 runs (12 atoms): from 11 s (162 k-points, light settings) to 33 s (162 k-points, spin-polarised, light settings) on 4 vCPUs (AMD EPYC), summing to 6.7 min.", "r²SCAN single point, 3 runs: from 11 s (12 atoms, 540 k-points) to 22 s (24 atoms, 120 k-points, spin-polarised, light settings) on 16 vCPUs (AMD EPYC), summing to 47 s.", "r²SCAN relaxation, 2 runs (12 atoms): 15 s (540 k-points, 4 steps) and 17 s (240 k-points, 5 steps) on 16 vCPUs.", "r²SCAN single point with band energies (12 atoms, 240 k-points, bands at 204 k-points): 12 s on 16 vCPUs (AMD EPYC).", "r²SCAN single point with density of states (12 atoms, 96 k-points, 768-point k-mesh for the density of states): 12 s on 16 vCPUs (AMD EPYC).", "r²SCAN+SOC single point with density of states (12 atoms, 96 k-points, 768-point k-mesh for the density of states): 38 s on 16 vCPUs (AMD EPYC).", "Together these used 65 vCPU-minutes."]}}